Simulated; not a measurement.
{"step": "IrO(acac)* → IrO* + acac*", "abbreviations": {"acac": "acetylacetonate, C5H7O2"}, "face": "Ir(211)", "about": "Part of a network of reactions for the thermal atomic layer deposition of Ir on itself. The slab was cut from the crystal at rev-vdW-DF2's lattice (a = 3.859 Å), and is 8.5 Å thick, with its lowest 50% of atoms held. It has (111) terraces three atoms wide, between (100) steps. In rev-vdW-DF2's tests of this slab with Cl, CO and an adatom, a finer k-mesh than the energies' moved an energy of adsorption by up to 0.008 eV (0.4%), a wider cell (where the site was the same) by 0.009 eV (0.5%), and more held layers by 0.02 eV (1.2%), where the percentages are of those energies' mean size.", "method": "Plane-wave PAW DFT in our DFT code. rev-vdW-DF2 made the structures and vibrations, from starts that learned potentials proposed, and r²SCAN+rVV10, optB88-vdW and RPBE are single points on those structures. optB88-vdW is close kin to rev-vdW-DF2, so their agreement shows little, and RPBE has no dispersion, so it binds large fragments too weakly. A star marks what is adsorbed. Each fragment is alone in its cell on a clean face, where a film that grows is crowded and rough. Energies are electronic, with no zero-point energy unless they say so. The slab is Ir72, with its lowest 36 atoms held, in a cell of 1.09 nm² by 25 Å, with a dipole correction. Its k-mesh is 2×2 shifted for structures and 3×3 shifted for energies, which are extrapolated from a Gaussian smearing of 0.2 eV. Each energy had a search for lower electronic states. rev-vdW-DF2's also tested for a magnet, and the other methods have spin only where it found one. Wavenumbers are with the slab held still, so by the reduced mass the stretch of a bond to one of its atoms is too low, by up to about half where that atom is much the lighter. Reactants and products are each at their lowest found, and apart, from runs that aren't among those timed here. Atoms count as bonded within 1.22 times the sum of their covalent radii plus 0.1 Å, and hollows of different stacking aren't told apart.", "search": "The learned potential PET-MAD began 32 scans, and refined the lowest, which it also tried at 24 other places. Another learned potential climbed from 32 copies of the lowest tops. DFT tried 3 of the lowest paths, and a lower one may exist. Moves between sites and conformers are taken to be faster than the step. One calculator jumped between all these structures, which is the likely cause of any warning on its trajectory's energy.", "known_errors": ["Against 15 barriers of small molecules on Ru, Rh, Ir and NiAl, derived from measurements (three are those of functionals that match molecular beams, one of them RPBE), the mean absolute error was 0.41 eV (46% of the mean size) in rev-vdW-DF2, 0.50 (55%) in r²SCAN+rVV10, 0.35 (39%) in optB88-vdW and 0.16 (18%) in RPBE. On average rev-vdW-DF2 put the 7 from the gas 0.56 eV (77%) too low, the 5 splittings on the surface 0.29 eV (31%) too low and the 3 recombinations 0.28 eV (22%) too high. In rev-vdW-DF2, 29 differences between them of over 0.2 eV (0.87 on average) were 58% off, and 86% had the right sign. So rev-vdW-DF2 missed our pass mark (0.2 eV and 25%, with differences under 50% off and 85% right in sign). RPBE met it. Trends between faces are barely tested. No measured case had a halogen, a precursor or a large ligand, or was on Mo or a silicide.", "In all 26 whole reactions that were checked against tabulated enthalpies (of metal halides, carbonyls and RuO₄), all four methods put the way from the gaseous precursor to the film too far uphill, by a mean 1.6 to 1.9 eV a molecule (47% to 57% of the mean size). Their spread doesn't show this error, and how it's shared among the steps is unknown.", "A random 162 steps were searched again on PET-MAD alone, about three times as hard and from another seed. In rev-vdW-DF2 its top was over 0.1 eV lower (about 14% of a typical barrier) in 24, and that much higher in 11. Only 10 of the lower ones were converged saddles that lead to the products, and those were at most 0.5 eV lower.", "As a test of the program alone, VASP made r²SCAN+rVV10 single points on the same structures for 1099 steps of smaller fragments without spin. Its barriers differed from our DFT code's by a mean 0.004 eV (0.6% of their mean size), and by at most 0.03."], "outcome": "The top is a saddle that was converged on DFT's forces, with a negative curvature along its mode. DFT relaxations from its two sides gave the structures before and after it. Those could stop at 0.05 eV/Å, so either may be a shelf and no true minimum.", "top_above_the_reactants_eV": {"rev-vdW-DF2": 0.53, "r²SCAN+rVV10": 0.57, "optB88-vdW": 0.51, "RPBE": 0.34, "range": "0.23 eV, 47% of their mean size (0.06 eV without RPBE)"}, "reaction_energy_eV": {"rev-vdW-DF2": -0.66, "r²SCAN+rVV10": -0.64, "optB88-vdW": -0.63, "RPBE": -1.07, "range": "0.44 eV, 59% of their mean size (0.03 eV without RPBE)", "signs": "agree"}, "rates": {"about": "By transition-state theory, at kT/h over the highest in free energy of the top and the two sides, with no tunnelling, diffusion or count of equivalent paths. Where two fragments meet, a constant is per site, and is to be multiplied by both coverages. The adsorbate's atoms vibrate harmonically on a rigid slab, with imaginary modes and those under 50 cm⁻¹ raised to that, which understates the entropy of what is loosely bound.", "°C": [200, 300, 400], "forward": {"rev-vdW-DF2_zero_point_change_to_the_top_eV": -0.01, "rev-vdW-DF2_prefactor_over_the_top_at_300_°C_per_s": "3.4e+12", "log10_rate_constant_per_s": {"rev-vdW-DF2": [6.9, 7.9, 8.6], "r²SCAN+rVV10": [6.5, 7.6, 8.3], "optB88-vdW": [7.1, 8.1, 8.7], "RPBE": [8.9, 9.5, 10.0], "range": [2.4, 1.9, 1.7], "range_without_RPBE": [0.6, 0.5, 0.4]}}, "backward": {"rev-vdW-DF2_zero_point_change_to_the_top_eV": -0.02, "rev-vdW-DF2_prefactor_over_the_top_at_300_°C_per_s": "1.1e+12", "log10_rate_constant_per_s": {"rev-vdW-DF2": [-0.4, 1.8, 3.3], "r²SCAN+rVV10": [-0.6, 1.6, 3.2], "optB88-vdW": [0.1, 2.2, 3.7], "RPBE": [-2.8, -0.2, 1.6], "range": [2.9, 2.4, 2.1], "range_without_RPBE": [0.7, 0.6, 0.5]}}}, "in_rev-vdW-DF2": {"apart": {"IrO(acac)*": "Ir to 5 Ir; C to 1 Ir (×2); O to 1 Ir; O to 2 Ir", "IrO*": "Ir to 5 Ir", "acac*": "C to 1 Ir (×2); O to 1 Ir (×2)"}, "along_the_path": {"before": {"eV_against_the_top_on_the_structures_mesh": -0.23, "parting_Ir1–O15_Å": 2.16, "bonded": "Ir to 5 Ir; C to 1 Ir (×2); O to 1 Ir; O to 2 Ir"}, "top": {"eV_against_the_top_on_the_structures_mesh": 0.0, "parting_Ir1–O15_Å": 3.15, "bonded": "Ir to 5 Ir; C to 1 Ir (×2); O to 1 Ir; O to 2 Ir"}, "after": {"eV_against_the_top_on_the_structures_mesh": -0.08, "parting_Ir1–O15_Å": 4.63, "bonded": "Ir to 5 Ir; C to 1 Ir (×2); O to 1 Ir; O to 2 Ir"}}, "at_the_top": {"bonds_to_the_slab_Å": {"Ir1–Ir(s)": [2.55, 2.56, 2.63, 2.65, 2.66], "C6–Ir(s)": [2.22], "O7–Ir(s)": [2.0], "C8–Ir(s)": [2.17], "O16–Ir(s)": [2.05, 2.06]}, "own_bonds_Å": {"C2–C6": 1.5, "C6–O7": 1.37, "C6–C8": 1.45, "C8–C10": 1.48, "C10–C11": 1.51, "C10–O15": 1.24, "Ir1–O16": 2.06}, "bader_charge_e": -0.97, "bader_charges_e": {"Ir1": 0.26, "C2": 0.04, "C6": 0.5, "O7": -0.95, "C8": -0.14, "C10": 0.94, "C11": -0.01, "O15": -1.09, "O16": -0.79}, "work_function_eV": {"clean": 5.53, "with_it": 5.05}, "d_band_centre_of_the_bonded_atoms_when_clean_eV": -2.05, "largest_move_of_a_slab_atom_Å": 0.13, "wavenumbers_cm-1": "38i 70 93 101 114 125 128 151 156 164 191 224 290 305 311 342 354 430 504 533 540 565 596 745 866 910 966 980 983 995 1125 1222 1284 1323 1343 1351 1378 1400 1416 1429 1580 2803 2929 2975 2993 3001 3055 3060", "structure_Å": "Ir1 0.00 0.00 0.72; C2 2.97 5.51 2.74; H3 3.76 6.06 2.22; H4 3.30 5.32 3.77; H5 2.06 6.12 2.75; C6 2.75 4.19 2.05; O7 3.91 3.48 1.86; C8 1.56 3.37 2.04; H9 1.79 2.30 1.96; C10 0.19 3.50 2.59; C11 -0.33 4.79 3.17; H12 0.22 5.05 4.08; H13 -1.40 4.69 3.39; H14 -0.19 5.63 2.45; O15 -0.53 2.49 2.57; O16 -1.18 -1.45 1.59; Ir(s) -1.00 1.00 -1.40; Ir(s) 1.19 -0.81 -1.39; Ir(s) 1.46 1.73 -0.67; Ir(s) -0.27 -2.54 0.11; Ir(s) -2.45 -0.80 0.11; Ir(s) 1.75 4.28 0.07; Ir(s) 3.95 2.61 0.07"}}, "run_times": ["a search for a fragment's poses with the learned potential PET-MAD (88 atoms): 1,002 s on 16 vCPUs (Intel Xeon).", "a search for a step's saddles with the learned potential PET-MAD (88 atoms): 1,460 s on 16 vCPUs (Intel Xeon).", "rev-vdW-DF2 search for a saddle and its ends in our DFT code, with the learned potential PET-MAD choosing the steps (88 atoms): 786 s on 16 vCPUs (AMD EPYC).", "rev-vdW-DF2 relaxation of a slab in our DFT code (72 atoms): 37 s on 16 vCPUs (AMD EPYC).", "rev-vdW-DF2 single point on a slab in our DFT code, with a search for lower electronic states, 3 runs (72 to 88 atoms): 23 to 537 s each on 16 vCPUs (AMD EPYC, Intel Xeon).", "r²SCAN+rVV10 single point on a slab in our DFT code, with a search for lower electronic states, 2 runs (72 to 88 atoms): 120 to 212 s each on 16 vCPUs (AMD EPYC).", "optB88-vdW single point on a slab in our DFT code, with a search for lower electronic states, 2 runs (72 to 88 atoms): 48 to 89 s each on 16 vCPUs (AMD EPYC).", "RPBE single point on a slab in our DFT code, with a search for lower electronic states, 2 runs (72 to 88 atoms): 37 to 200 s each on 16 vCPUs (AMD EPYC, Intel Xeon).", "searches for saddles and their ends with a learned potential, and not DFT (88 atoms): 45 s on one shared H100.", "rev-vdW-DF2 force constants of an adsorbate by finite differences in our DFT code, 3 runs (88 atoms): 532 to 1,045 s each on 16 vCPUs (AMD EPYC)."]}